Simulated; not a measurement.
{"formula": "TlFe2Br6Cl2", "space_group": "P-3", "property": "magnetic ordering temperature, exchange couplings and magnons", "method": {"name": "r²SCAN+U+rVV10 (U = 2.5 eV on Fe) fit to collinear orders' energies, with a classical Monte Carlo", "program": "The DFT code and UppASD 6.0.2", "known_error": "On oxides and fluorides with a U it was mostly too low, and came within a quarter of the measured ordering temperature for 7 of 9 in our first test but only 1 of 11 in a second, where it gave 0.1 to 2 times the measured one, and it was far too high for a ferromagnetic iodide."}, "notes": ["The couplings are from the energies of collinear orders, with the relaxed crystal held. 12 runs were made, in cells of up to 22 atoms. The k-meshes have 30 to 48 points.", "The Curie–Weiss temperature is much rougher than an ordering temperature, and can have the wrong sign where couplings compete.", "A coupling's neighbours are the number of such pairs that an atom of its first site has, on average.", "With the same couplings, quantum spins S would have mean-field and Curie–Weiss temperatures (S + 1)/S times as large as these classical ones.", "With a U the couplings and magnons may still be too strong. Classical spins order too low, which can hide that in the temperature.", "The values leave out spin–orbit coupling.", "The remaining notes are on the crystal's structure and ground state.", "In our tests on five chlorides and bromides, the gap in r²SCAN with a U was up to 1.5 eV too narrow.", "r²SCAN+U+rVV10 can choose the wrong magnetic order, or give one to a crystal that really has none."], "caution": "Some of these results are doubtful; see the notes after them.", "values": {"curie_temperature_K": 330, "mean_field_temperature_K": 518, "curie_weiss_temperature_K": 518, "model_keeps_the_order": true, "magnon_bandwidth_meV": 85, "mean_spins_with_what_they_induce_μB": {"Fe": 4.5}, "chief_couplings": [{"pair": "Fe–Fe", "distance_Å": 6.42, "neighbours": 3, "J_meV": 14.3}, {"pair": "Fe–Fe", "distance_Å": 6.78, "neighbours": 6, "J_meV": 6.4}, {"pair": "Fe–Fe", "distance_Å": 9.33, "neighbours": 3, "J_meV": 17.5}]}, "structure": {"cell": {"a": 6.777, "c": 9.433}, "sites": [["Tl", "1a", 0, 0, 0], ["Fe", "2d", "1/3", "2/3", 0.2698], ["Br", "6g", -0.0064, 0.3477, 0.1832], ["Cl", "2d", "1/3", "2/3", 0.4968]], "relaxed_in": "r²SCAN+U+rVV10 (U = 2.5 eV on Fe)", "starting_structure": "a calculated one from the Alexandria database"}, "ground_state": {"method": "r²SCAN+U+rVV10", "program": "dft", "energy_above_hull_meV_per_atom": 107, "magnetic_order": "ferromagnetic"}, "notes_on_the_results": {"notes": ["They are fitted to E = −Σ J e·e over pairs of unit vectors, so a positive J favours parallel spins. There are 5 couplings, out to 9.3 Å, which take in those of longer bonds. Of the couplings, 2 are too small to tell from none, and taken as none. The fit misses the energies by 3.7 meV per spin, where those energies span 99 meV per spin. So large a misfit could hide weak couplings that matter, so the results are rough.", "All of one atom's couplings add up to: Fe +134 meV.", "In the model this order is stable against every small turn, so no spiral, canting or other order lies lower.", "In one direction its order has next to no stiffness, since its layers or chains are hardly coupled or since couplings cancel, and a lone layer or chain of such spins never quite orders. So the Monte Carlo's figure is only an estimate: the temperature at which the order spreads across the finite sample that was simulated, or across one of its layers. Whether and where the real crystal orders would depend on its anisotropy and on quantum fluctuations, which are left out.", "The magnons are from linear spin-wave theory without anisotropy, and the long waves depend too much on distant couplings to be settled."]}, "run_times": {"this_property": ["r²SCAN+U+rVV10 single point, 2 runs (11 atoms, 48 k-points, spin-polarised): 16 to 26 s each on 4 vCPUs (Intel Xeon).", "r²SCAN+U+rVV10 single point, 10 runs (22 atoms, spin-polarised): from 14 s to 42 s (both of those: 36 k-points) on 16 vCPUs (Intel Xeon), summing to 3.8 min.", "UppASD, classical Heisenberg Monte Carlo temperature scan with the model's ground state and spin waves (2 spins and 12 couplings per cell, supercells of some thousands of spins): 37 s on 16 vCPUs (AMD EPYC).", "Together these used 74 vCPU-minutes."]}}